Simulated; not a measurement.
{"formula": "La2Ni3", "space_group": "Cmcm", "property": "magnetic ground state among collinear orders", "method": {"name": "r²SCAN", "program": "dft", "known_error": "On metals of V to Ni other than oxides and halides in our tests, it told rightly whether a magnet has a net moment or is an antiferromagnet in 82 of 96, made strong magnets' net moments 14% too large on average, and gave moments to 13 of 22 that have no magnetic order. Its competing phases and elements may have used any of our builds. Put on one zero, their energies agreed within 0.13 meV per atom in nine of ten, but about one magnetic run in fifty ended in another state."}, "notes": ["The moments are spins alone, and a site's is that within a sphere whose radius is about 0.4 of its atom's shortest bond.", "A label such as Ni1 counts that element's sites, in the structure's order.", "Plain r²SCAN's moments in the antiferromagnetic metals that we tested were about right where the measured ones are large, but 1 to 2 μB too high where those are about 2 μB or less. Plain r²SCAN also gives moments, small or large, to many metals that have no magnetic order."], "caution": "Some of these results are doubtful; see the notes after them.", "values": {"magnetic_order": "antiferromagnetic", "kind_of_order_is_decided_in_this_method": false, "net_moment_μB_per_formula_unit": 0.0, "site_moments_μB": {"Ni1": [0.22, -0.22], "Ni2": [0.34, -0.34], "Ni3": [0.11, -0.11]}, "list_of_orders": [{"order": "the ground state's order (spins opposed in all of the Ni1–Ni1 pairs at 4.02 Å, none at 4.06 Å and half at 7.34 Å)", "energy_meV_per_magnetic_atom": -2.7}, {"order": "parallel spins", "energy_meV_per_magnetic_atom": 0}, {"order": "spins opposed in none of the Ni1–Ni1 pairs at 4.02 Å, none at 4.06 Å and all at 7.34 Å (0.2 μB on only half of the Ni)", "energy_meV_per_magnetic_atom": 0.5}, {"order": "no moments", "energy_meV_per_magnetic_atom": 0.9}]}, "structure": {"cell": {"a": 4.022, "b": 25.275, "c": 4.061}, "sites": [["La", "4c", 0, 0.0686, 0.25], ["La", "4c", 0, 0.8017, 0.25], ["Ni", "4c", 0, 0.3838, 0.25], ["Ni", "4c", 0, 0.4766, 0.25], ["Ni", "4c", 0, 0.6691, 0.25]], "relaxed_in": "r²SCAN", "starting_structure": "a calculated one from the Alexandria database"}, "ground_state": {"method": "r²SCAN", "program": "dft", "energy_above_hull_meV_per_atom": 12}, "notes_on_the_results": {"notes": ["By their coarse meshes of k-points, the list's energies can be several meV off.", "Another structure of this formula, a measured one (COD 1540869) in space group Cmce, lies 9 meV per atom below the crystal.", "The magnetic order is undecided, since the lowest states are too close to rank with confidence. One of them has a net moment of 0.4 μB per formula unit, and the values are for another. Spins are parallel out to 2.35 Å, and opposed in all of the Ni1–Ni1 pairs at 4.02 Å and in all of the Ni2–Ni2 pairs at 4.02 Å. The spins form alternating (110) layers, 4.0 Å apart. DFT often gives a metal weak moments that the real one lacks, so this one's may not be real.", "This is the lowest state found from 18 collinear starts. The list's distances and energies, per magnetic atom, are from rougher runs with fewer k-points, on the structure relaxed from parallel spins. With the full k-points, and relaxed only where that promised a gain, this state lies 2.3 meV per magnetic atom below parallel spins. Relaxing this order promised next to no gain, so its structure is the one to which the parallel start relaxed. The atoms that count as magnetic here are 2/3 of the Ni."]}}